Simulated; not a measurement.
{"formula": "SrCu3Zr4O12", "space_group": "Im-3", "property": "magnetic ground state among collinear orders", "method": {"name": "r²SCAN", "program": "dft", "known_error": "On insulators without a U in our tests, it told rightly whether a magnet has a net moment or is an antiferromagnet in 124 of 135, missed measured ordered moments by 0.4 μB on average, and gave an order to 9 of 22 that really have none. Its competing phases and elements may have used any of our builds. Put on one zero, their energies agreed within 0.13 meV per atom in nine of ten, but about one magnetic run in fifty ended in another state."}, "notes": ["The moments are spins alone, and a site's is that within a sphere whose radius is about 0.4 of its atom's shortest bond."], "caution": "Some of these results are doubtful; see the notes after them.", "structure": {"cell": {"a": 7.802}, "sites": [["Sr", "2a", 0, 0, 0], ["Cu", "6b", 0, 0.5, 0.5], ["Zr", "8c", 0.25, 0.25, 0.25], ["O", "24g", 0, 0.1686, 0.3098]], "relaxed_in": "r²SCAN", "starting_structure": "a calculated one from the Alexandria database"}, "values": {"magnetic_order": "antiferromagnetic", "kind_of_order_is_decided_in_this_method": true, "net_moment_μB_per_formula_unit": 0.0, "site_moments_μB": {"Cu": [0.66, -0.66], "O": [0.07, -0.07]}, "list_of_orders": [{"order": "the ground state's order (spins opposed in all of the Cu–Cu pairs at 3.90 Å)", "energy_meV_per_magnetic_atom": -4.0}, {"order": "spins opposed in 1/3 of the Cu–Cu pairs at 3.90 Å", "energy_meV_per_magnetic_atom": -2.5}, {"order": "parallel spins", "energy_meV_per_magnetic_atom": 0}, {"order": "spins opposed in 2/3 of the Cu–Cu pairs at 3.90 Å", "energy_meV_per_magnetic_atom": 2.3}]}, "ground_state": {"method": "r²SCAN", "program": "dft", "energy_above_hull_meV_per_atom": 69}, "notes_on_the_results": {"notes": ["By their coarse meshes of k-points, the list's energies can be several meV off.", "Spins are opposed in all of the Cu–Cu pairs at 3.90 Å and in none at 5.52 Å. The spins form alternating (111) layers, 2.3 Å apart.", "This is the lowest state found from five collinear starts. The list's distances and energies, per Cu, are from rougher runs with fewer k-points, on the structure relaxed from parallel spins. With the full k-points, and relaxed only where that promised a gain, this state lies 3.9 meV per Cu below parallel spins. Relaxing this order promised next to no gain, so its structure is the one to which the parallel start relaxed. The list leaves out the state without moments, which lies at +391.", "Without a U, the gap in r²SCAN of a compound with moments on an open d shell can be several times too narrow."]}}